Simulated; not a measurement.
{"formula": "SrZn2N2", "space_group": "C2/m", "property": "elastic stiffness", "method": {"name": "r²SCAN, from the stresses under strains of about 1% with the atoms relaxed, at 0 K", "program": "dft", "known_error": "In our tests of r²SCAN on semiconductors and insulators without moments, the bulk modulus was typically 6% from the measured one (167 crystals), and the shear modulus 4%, mostly too high (57)."}, "notes": ["The constants are the independent ones, in Voigt's notation, with x along a and y in the plane of a and b.", "The first three moduli are a polycrystal's, as Hill's means of Reuss's and Voigt's bounds, and they give the sound speeds and the Debye temperature. The hydrostatic bulk modulus is a single crystal's, in the limit of zero pressure. The minimum conductivity is Cahill's estimate of what vibrations alone would carry in the same solid fully disordered, at high temperature, and isn't the crystal's.", "An elastically stable crystal can still have unstable vibrations."], "structure": {"cell": {"a": 6.32, "b": 10.253, "c": 6.263, "beta": 90.06}, "sites": [["Sr", "2a", 0, 0, 0], ["Sr", "4h", 0, 0.1759, 0.5], ["Zn", "4i", 0.3712, 0, 0.6501], ["Zn", "8j", 0.1422, 0.3372, 0.8627], ["N", "4i", 0.2654, 0, 0.3221], ["N", "8j", 0.1947, 0.3326, 0.1961]], "relaxed_in": "r²SCAN", "starting_structure": "a calculated one from the Alexandria database"}, "values": {"bulk_modulus_GPa": 118, "shear_modulus_GPa": 64.6, "young_modulus_GPa": 164, "poisson_ratio": 0.27, "elastically_stable": true, "elastic_constants_GPa": {"C11": 184, "C12": 85.7, "C13": 85.7, "C22": 185, "C23": 71.3, "C33": 211, "C44": 77.9, "C55": 71.6, "C66": 65.4, "C15": 3.4, "C25": 8.1, "C35": 2.3, "C46": 4.1}, "density_g_per_cm3": 6.05, "hydrostatic_bulk_modulus_GPa": 118, "bulk_modulus_bounds_GPa": [118, 118], "shear_modulus_bounds_GPa": [63.6, 65.5], "universal_anisotropy_index": 0.15, "bulk_over_shear_modulus": 1.83, "young_moduli_along_x_y_z_GPa": [130, 139, 164], "linear_compressibilities_along_x_y_z_per_TPa": [2.78, 3.15, 2.55], "longitudinal_sound_speed_km_per_s": 5.81, "transverse_sound_speed_km_per_s": 3.27, "mean_sound_speed_km_per_s": 3.64, "debye_temperature_K": 454, "minimum_lattice_thermal_conductivity_W_per_m_K": 1.2}, "ground_state": {"method": "r²SCAN", "program": "dft", "energy_above_hull_meV_per_atom": 32, "magnetic_order": "none"}, "notes_on_the_results": {"notes": ["The remaining notes are on the crystal's structure and ground state.", "The crystal lies 32 meV per atom above another structure of this formula, one from the Materials Project in space group P-3m1.", "At its size, the gap in r²SCAN is typically 20 to 40% too narrow, by our tests, and can be under half the real one."]}, "run_times": {"this_property": ["r²SCAN relaxation in a fixed cell for the elastic constants, 9 runs (15 atoms, 256 k-points): from 15 s (2 steps) to 99 s (4 steps) on 16 vCPUs (Intel Xeon), summing to 6.5 min."]}}